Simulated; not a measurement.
{"formula": "Zn2TaN3", "space_group": "Cmc2_1", "property": "Pockels effect", "method": {"name": "r²SCAN perturbation theory for χ⁽²⁾, the Raman tensors, the Born charges and the vibrations at Γ, in a clamped cell at 0 K and at low optical frequency", "program": "The DFT code, with our own scripts for combining those by Veithen, Gonze and Ghosez's formula", "known_error": "In our tests on ten bulk crystals with gaps over 1.5 eV in r²SCAN, a main entry was typically 16% from the measured one and 0.6 to 1.3 times it, but three or four times off against films of AlN and GaN, and other entries were rougher."}, "notes": ["r is in Voigt's notation, with x, y and z along a, b and c. Symmetry gives the entries that aren't listed, and all change sign in the inverted crystal.", "Each largest value is over all polarisations of the light and directions of the field. The field's sense, which isn't given, is the one that makes r positive, and its parts' signs follow that.", "A field E changes the refractive index n by −n³rE/2.", "The values leave out spin–orbit coupling.", "The remaining notes are on the crystal's structure and ground state.", "The gap in r²SCAN is typically 20 to 30% too narrow, by our tests."], "values": {"largest_r_pm_per_V": 3.39, "largest_n3r_pm_per_V": 54.2, "largest_n3r_over_the_permittivity_along_the_field_pm_per_V": 4.29, "of_the_largest_r": {"light_polarised": "along c", "field": "along c", "electrons_part_pm_per_V": 2.27, "ions_part_pm_per_V": 1.12, "clamped_permittivity_along_the_field": 12.6, "vibrations_that_give_most": [{"frequency_cm-1": 647, "part_pm_per_V": 0.7, "kinetic_energy": "94% on N"}, {"frequency_cm-1": 819, "part_pm_per_V": 0.3, "kinetic_energy": "98% on N"}, {"frequency_cm-1": 147, "part_pm_per_V": 0.16, "kinetic_energy": "54% on Zn and 41% on Ta"}]}, "r_pm_per_V": {"r33": -3.39, "r42": 1.53, "r51": 1.37, "r23": 1.19, "r13": 0.92}, "electrons_parts_pm_per_V": {"r33": -2.27, "r42": 0.87, "r51": 0.94, "r23": 0.89, "r13": 0.92}, "ions_parts_pm_per_V": {"r33": -1.12, "r42": 0.66, "r51": 0.42, "r23": 0.3, "r13": 0.0}, "refractive_indices_for_light_polarised": {"along a": 2.554, "along b": 2.493, "along c": 2.518}}, "structure": {"cell": {"a": 9.797, "b": 5.733, "c": 5.377}, "sites": [["Zn", "8b", 0.172, 0.1617, 0], ["Ta", "4a", 0, 0.3299, 0.4903], ["N", "4a", 0, 0.3462, 0.8588], ["N", "8b", 0.1596, 0.1699, 0.3776]], "relaxed_in": "r²SCAN", "starting_structure": "a calculated one from the Materials Project"}, "ground_state": {"method": "r²SCAN", "program": "dft", "energy_above_hull_meV_per_atom": 0, "magnetic_order": "none"}, "notes_on_the_results": {"notes": ["The electrons' response keeps r²SCAN's own gap, which is about 2.7 eV on its k-mesh, though a mesh can miss the band edges. The cell is clamped, as above its acoustic resonances, so the part that a piezoelectric strain adds is left out.", "The product n³r is largest for about the same light and field as r.", "The ratio of n³r to the clamped permittivity along the field is largest for about the same light and field as r."]}, "run_times": {"this_property": ["r²SCAN DFPT Raman tensors and χ⁽²⁾ with their ground state (12 atoms, 80 k-points, 6×6×6 k-mesh for the field's response in a reduced basis): 7.7 min on 16 vCPUs (AMD EPYC).", "r²SCAN DFPT Γ-point phonons, permittivity and Born charges with their ground state (12 atoms, 90 k-points, 6×6×6 k-mesh for the field's response in a reduced basis): 7.2 min on 16 vCPUs (AMD EPYC).", "Together these used 4.0 vCPU-hours."]}}